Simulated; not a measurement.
{"formula": "Sr3Ce2ZrP6", "space_group": "C2/m", "property": "refractive index and optical absorption", "method": {"name": "r²SCAN+rVV10 by independent particles, moved to HSE06's gap, without excitons, local fields, phonons or spin–orbit coupling", "program": "dft", "known_error": "In our tests on 54 crystals with direct gaps over 1.2 eV, it missed the refractive index measured below the gap by 3% on average, while Abbe numbers were about a quarter too high, and absorption near the edge was often only half the measured."}, "notes": ["r²SCAN+rVV10 misplaces the f levels of Ce, so the transitions from or to them are unreliable.", "The onsets share the error of HSE06's gap. In our three tests on gaps that end in an empty f level, HSE06 without spin–orbit coupling lay 0 to 1.1 eV above the measured optical gap.", "The remaining notes are on the crystal's structure and ground state.", "r²SCAN leaves the 4f electron of trivalent Ce at the Fermi level, which can make an insulator a metal. A partly filled 4f shell has several states in r²SCAN, and a calculation can end in one that is up to 0.1 eV per atom above the lowest."], "caution": "The crystal's structure or ground state is in some doubt; see the notes after the results.", "values": {"refractive_index_at_long_wavelengths": 3.67, "electronic_permittivity": 13.5, "refractive_index_at_589_nm": 3.2, "refractive_index_at_589_nm_by_polarisation": {"at 5° from a": 3.32, "along b": 3.36, "nearly perpendicular to the ab plane": 3.04}, "birefringence_at_long_wavelengths": 0.459, "birefringence_at_589_nm": 0.324, "abbe_number": null, "onset_of_direct_absorption_at_1_per_μm_eV": 1.28, "onset_above_band_gap_eV": 0.54, "onset_of_direct_absorption_at_10_per_μm_eV": 1.38, "direct_absorption_at_589_nm_per_μm": 57, "efficiency_of_an_ideal_solar_cell_0.5_μm_thick_by_direct_absorption_percent": 15.2}, "structure": {"cell": {"a": 7.122, "b": 12.336, "c": 7.295, "beta": 109.02}, "sites": [["Sr", "2a", 0, 0, 0], ["Sr", "4g", 0, 0.332, 0], ["Ce", "4h", 0, 0.1664, 0.5], ["Zr", "2d", 0, 0.5, 0.5], ["P", "4i", 0.2509, 0, 0.7156], ["P", "8j", 0.2324, 0.3393, 0.7154]], "relaxed_in": "r²SCAN+rVV10", "starting_structure": "a calculated one from the Alexandria database"}, "ground_state": {"method": "r²SCAN+rVV10", "program": "dft", "energy_above_hull_meV_per_atom": 6, "magnetic_order": "none"}, "notes_on_the_results": {"notes": ["Every transition is moved up by 0.39 eV, which makes the least direct gap 1.19 eV, as in HSE06. The band gap in HSE06 is 0.74 eV, and without phonons nothing is absorbed between the two.", "The transition across r²SCAN+rVV10's least direct gap, at Γ, is forbidden or nearly so: its Kane energy 2|p|²/m is under 0.01 eV. The first transition at that point whose mean Kane energy is 1 eV or more lies 1.27 eV higher.", "The polarisations' onsets lie close together: their spread, from where one reaches 1 per μm to where all do, is 0.07 eV.", "Up to 8 eV, the mean ε₂, smoothed by 0.1 eV, has peaks of 19 at 2.0 eV and 8.6 at 6.3 eV.", "Light of 589 nm lies above the direct gap, so the index there is the real part of a complex one, which we haven't tested and which can change fast with the wavelength. The mean index doesn't rise from 656 nm to 486, where it is 4.37 and 2.94, so it has no Abbe number.", "Sunlight (AM1.5G) offers 58.4 mA/cm² above the band gap of 0.74 eV, of which a film 500 nm thick on a mirror, with no reflection at its front, absorbs 36.9 by direct transitions. With only the radiative loss of a perfect absorber with that gap, a film's efficiency would be 15.2%. With so indirect a gap a real film also absorbs with a phonon's help, as silicon does, and could be far more efficient.", "The remaining notes are on the crystal's structure and ground state.", "At its size, the gap in r²SCAN+rVV10 is typically 20 to 40% too narrow, by our tests, and can be under half the real one.", "Its Ce comes out tetravalent, with no moment, which is doubtful in a compound without N, O, F or Cl: in our tests Ce was trivalent in all 30 such compounds that had a gap and a measured structure, though most of their formulas ask for that. So the real crystal, if it exists, may have moments on Ce, and then a narrower gap or none, whatever the method's usual error."]}, "run_times": {"this_property": ["HSE06 single point with band energies (12 atoms, 4×4×4 k-mesh, bands at 1 k-point): 2.8 min on 16 vCPUs (Intel Xeon).", "r²SCAN+rVV10 single point with independent-particle optics (12 atoms, 5×5×5 k-mesh, 148 bands, k·p interpolation between the k-points): 38 s on 16 vCPUs (Intel Xeon).", "r²SCAN+rVV10 single point with independent-particle optics (12 atoms, 5×5×5 k-mesh, 1 k-point for the optics, 63 empty bands): 16 s on 16 vCPUs (Intel Xeon).", "Together these used 59 vCPU-minutes."]}}